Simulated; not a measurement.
{"formula": "FePd5S", "space_group": "P4/mmm", "property": "magnetic ground state among collinear orders", "method": {"name": "r²SCAN", "program": "dft", "known_error": "On metals of V to Ni other than oxides and halides in our tests, it told rightly whether a magnet has a net moment or is an antiferromagnet in 82 of 96, made strong magnets' net moments 14% too large on average, and gave moments to 13 of 22 that have no magnetic order. Its competing phases and elements may have used any of our builds. Put on one zero, their energies agreed within 0.13 meV per atom in nine of ten, but about one magnetic run in fifty ended in another state."}, "notes": ["The moments are spins alone, and a site's is that within a sphere whose radius is about 0.4 of its atom's shortest bond.", "A label such as Pd1 counts that element's sites, in the structure's order.", "Plain r²SCAN's moments in the antiferromagnetic metals that we tested were about right where the measured ones are large, but 1 to 2 μB too high where those are about 2 μB or less. Plain r²SCAN also gives moments, small or large, to many metals that have no magnetic order."], "caution": "Some of these results are doubtful; see the notes after them.", "values": {"magnetic_order": "antiferromagnetic", "kind_of_order_is_decided_in_this_method": true, "net_moment_μB_per_formula_unit": 0.0, "site_moments_μB": {"Fe": [3.64, -3.64], "Pd1": [0.22, -0.22], "Pd2": [0.17, -0.17]}, "list_of_orders": [{"order": "the ground state's order (spins opposed in none of the Fe–Fe pairs at 3.92 Å and all at 6.83 Å)", "energy_meV_per_magnetic_atom": -14.4}, {"order": "parallel spins", "energy_meV_per_magnetic_atom": 0}, {"order": "spins opposed in half of the Fe–Fe pairs at 3.92 Å and none at 6.83 Å", "energy_meV_per_magnetic_atom": 29}, {"order": "spins opposed in half of the Fe–Fe pairs at 3.92 Å and all at 6.83 Å", "energy_meV_per_magnetic_atom": 30}, {"order": "spins opposed in all of the Fe–Fe pairs at 3.92 Å and none at 6.83 Å", "energy_meV_per_magnetic_atom": 45}]}, "structure": {"cell": {"a": 3.917, "c": 6.826}, "sites": [["Fe", "1a", 0, 0, 0], ["Pd", "1c", 0.5, 0.5, 0], ["Pd", "4i", 0, 0.5, 0.2805], ["S", "1d", 0.5, 0.5, 0.5]], "relaxed_in": "r²SCAN", "starting_structure": "a calculated one from the Alexandria database"}, "ground_state": {"method": "r²SCAN", "program": "dft", "energy_above_hull_meV_per_atom": 38}, "notes_on_the_results": {"notes": ["By their coarse meshes of k-points, the list's energies can be several meV off.", "Spins are parallel out to 5.54 Å, and opposed in all of the Fe–Fe pairs at 6.83 Å and in none at 7.83 Å. The spins form alternating (001) layers, 6.8 Å apart. The pairs that S bridges at over 140° are Pd–S–Pd at 4.93 Å (180°), all opposed.", "This is the lowest state found from seven collinear starts. The list's distances and energies, per Fe, are from rougher runs with fewer k-points, on the structure relaxed from parallel spins. With the full k-points, and relaxed only where that promised a gain, this state lies 19.4 meV per Fe below parallel spins. Relaxing this order promised next to no gain, so its structure is the one to which the parallel start relaxed. The list leaves out further states, from +46 up."]}}